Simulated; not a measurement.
{"formula": "CaMgSi2O6", "space_group": "C2/c", "property": "relaxed structure and formation energy", "method": {"name": "r²SCAN", "program": "dft", "known_error": "On oxides and halides in our tests, it missed measured formation enthalpies by 0.07 eV per atom and volumes by 1% on average. Its competing phases and elements may have used any of our builds. Put on one zero, their energies agreed within 0.13 meV per atom in nine of ten, but about one magnetic run in fifty ended in another state."}, "notes": ["The hull is built from a list of measured and predicted phases of these elements, in the same method. Most of those were relaxed by a learned potential and then loosely by DFT, which in a few left the potential's cell as it was.", "A label such as O1 counts that element's sites, in the structure's order.", "The formation energy is relative to fcc Ca, hcp Mg, diamond Si and O₂ molecules.", "The relaxed crystal is itself among the listed phases, one from the Materials Project.", "The gap in r²SCAN is typically 20 to 30% too narrow, by our tests."], "values": {"formation_energy_eV_per_atom": -3.114, "energy_above_hull_meV_per_atom": 80, "cohesive_energy_eV_per_atom": 6.13, "band_gap_eV": 5.37, "gap_is_direct": true, "least_direct_gap_eV": 5.37, "density_g_per_cm3": 2.88, "volume_Å3_per_atom": 12.49, "magnetic_order": "none", "dimensions_of_bonding": 3, "is_polar": false, "nearest_neighbours_Å": {"Si–O": 1.6, "Mg–O": 1.94, "Ca–O": 2.27}, "neighbours": {"Ca": "6 O (2 at 2.27, 2 at 2.29 and 2 at 2.44 Å) [CaO₆ octahedron, angles 72 to 103°]", "Mg": "4 O (2 at 1.94 and 2 at 2.00 Å) [MgO₄, with angles of 92, 97 and 160°]", "Si": "4 O at 1.60 to 1.66 Å [SiO₄ tetrahedron, angles 105 to 116°]", "O1": "1 Si at 1.60 Å, 1 Mg at 1.94 Å and 1 Ca at 2.27 Å", "O2": "1 Si at 1.63 Å, 1 Mg at 2.00 Å and 2 Ca at 2.29 and 2.44 Å", "O3": "2 Si at 1.65 and 1.66 Å (149° apart)"}, "shortest_distances_of_other_pairs_Å": {"Ca–Mg": 3.04, "Mg–Si": 3.09, "Si–Si": 3.19, "Ca–Si": 3.44, "Ca–Ca": 3.45}, "lowest_mixture_of_other_formulas": [{"formula": "Ca3Mg5Si8O24", "space_group": "P1", "share_of_atoms": 0.8, "formation_energy_eV_per_atom": -3.154, "structure_is_from": "the Materials Project"}, {"formula": "CaSiO3", "space_group": "P-1", "share_of_atoms": 0.2, "formation_energy_eV_per_atom": -3.277, "structure_is_from": "the Materials Project"}], "energy_above_that_mixture_meV_per_atom": 65}, "measured": ["Measured: density 3.277 g/cm³ (diopside, single crystal, 298 K, X-ray density).", "Measured: density 3.3 g/cm³ (diopside, monoclinic).", "Measured: density 3.27 g/cm³ (diopside).", "Measured: formation enthalpy -3206.2 kJ/mol (diopside, 298 K).", "Measured: formation enthalpy -3203 kJ/mol, or -3.3193 eV/atom (C2/c, 298 K).", "Measured: formation enthalpy -3.319 eV/atom (powder, 298.15 K, mean of solution-calorimetry and phase-equilibrium determinations).", "Measured: volume 10.93 Å³/atom (10 K, diffraction).", "Measured: volume 10.98 Å³/atom (diffraction)."], "structure": {"cell": {"a": 10.012, "b": 9.699, "c": 5.505, "beta": 110.84}, "sites": [["Ca", "4e", 0, 0.107, 0.25], ["Mg", "4e", 0, 0.7601, 0.25], ["Si", "8f", 0.1996, 0.417, 0.1987], ["O", "8f", 0.1143, 0.2751, 0.1114], ["O", "8f", 0.1272, 0.096, 0.6861], ["O", "8f", 0.1547, 0.4882, 0.4315]], "relaxed_in": "r²SCAN", "before_relaxation": {"source": "a calculated one from the Materials Project", "space_group": "C2/c", "cell": {"a": 10.072, "b": 9.835, "c": 5.518, "beta": 110}, "sites": [["Ca", "4e", 0, 0.1084, 0.25], ["Mg", "4e", 0, 0.7594, 0.25], ["Si", "8f", 0.2003, 0.4173, 0.21], ["O", "8f", 0.1134, 0.2784, 0.1087], ["O", "8f", 0.1267, 0.0968, 0.6828], ["O", "8f", 0.1573, 0.4775, 0.4566]]}}, "notes_on_the_results": {"notes": ["DFT reaches this structure both by itself and after a learned potential has taken the relaxation's first steps. No distortion of lower symmetry was looked for, except any that an order of spins or orbitals brings, so the crystal may be unstable against one.", "Through its 6 O, Ca shares edges with 2 Ca and 3 Mg, and corners with 6 Si. Through its 4 O, Mg shares edges with 3 Ca, and corners with 4 Si. Through its 4 O, Si shares corners with 3 Ca, 2 Mg and 2 Si (Si–O–Si 149°).", "The crystal lies 80 meV per atom above another structure of this formula, a measured one (COD 1000007) in space group C2/c too but with its atoms arranged differently. That structure has a formation energy of −3.194 eV per atom and 11.0 Å³ per atom, and is listed with 20 atoms in its primitive cell. On its own mesh of k-points, that structure's gap is 5.9 eV in r²SCAN.", "No moments survive from a start with parallel spins.", "The band gap is direct, at Γ."]}, "run_times": {"relaxation_and_ground_state": ["The learned potential PET-MAD, first guess at the structure, which DFT may not use (20 atoms): 10 s on 4 vCPUs (Intel Xeon).", "r²SCAN single point, 2 runs (20 atoms, 36 k-points, spin-polarised): 10 s each on 4 vCPUs (AMD EPYC).", "r²SCAN single point (20 atoms, 168 k-points): 5 s on 16 vCPUs (AMD EPYC).", "r²SCAN relaxation (20 atoms, 36 k-points, 8 steps): 7 s on 16 vCPUs (AMD EPYC).", "r²SCAN relaxation (20 atoms, 24 k-points, 6 steps): 10 s on 4 vCPUs (AMD EPYC).", "r²SCAN single point with band energies (20 atoms, 36 k-points, bands at 108 k-points): 11 s on 16 vCPUs (AMD EPYC).", "r²SCAN single point with band energies (20 atoms, 36 k-points, bands at 5 k-points): 7 s on 4 vCPUs (AMD EPYC).", "Together these used 9.3 vCPU-minutes."]}}